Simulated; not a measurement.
{"layers_of": "SiH3", "formula": "SiH3", "series": "Only the coverage changes.", "face": "hexagonal MoSi₂(10-11)", "about": "Part of a network of reactions for the thermal atomic layer deposition of MoSi2 on itself. The slab was cut from the crystal at rev-vdW-DF2's lattice (a = 4.612, c = 6.600 Å), and is 6.8 Å thick, with its lowest 45% of atoms held and Si outermost. In rev-vdW-DF2 it had the lowest surface energy, by only 0.7%, of 24 endings of 6 low-index faces that aren't polar, each in its smallest cell, at chemical potentials midway between those of the film's equilibria with its two neighbouring solids. In rev-vdW-DF2's tests of this slab with Cl, CO and an adatom, a finer k-mesh than the energies' moved an energy of adsorption by up to 0.02 eV (1.5%), a wider cell (where the site was the same) by 0.02 eV (1.3%), and more held layers by 0.03 eV (2.0%), where the percentages are of those energies' mean size. The solid MoSi2 of a cycle's reactions is the usual form, against which this one's static energy is +0.028 eV an atom in rev-vdW-DF2. The film is taken to be this form of the crystal, though it may grow in another, or be amorphous.", "method": "Plane-wave PAW DFT in our DFT code. rev-vdW-DF2 made the structures and vibrations, from starts that learned potentials proposed, and r²SCAN+rVV10, optB88-vdW and RPBE are single points on those structures. optB88-vdW is close kin to rev-vdW-DF2, so their agreement shows little. RPBE has no dispersion, so it binds large fragments too weakly, to the slab and to each other. A star marks what is adsorbed. Energies are electronic, with no zero-point energy unless they say so. PET-MAD ran with D3 dispersion. The slab is Mo18Si42, with its lowest 27 atoms held, in a cell of 1.07 nm² by 25 Å, with a dipole correction. Its k-mesh is 2×2 shifted for structures and 3×3 for energies, which are extrapolated from a Gaussian smearing of 0.2 eV. Each energy had a search for lower electronic states. rev-vdW-DF2's also tested for a magnet, and the other methods have spin only where it found one. Each layer is the lowest that was found with every copy whole and touching the slab, and with no atom of the slab over about 1.8 Å from its site. It has to repeat with the cell, so an order that doesn't fit is missed. Copies may not come within bonding distance, of about 1.25 single bonds, except by metal, Si or B atoms, or as bare P. Nothing here tests a layer against breaking up, or against a compound of the film.", "known_errors": ["Against 9 binding energies of H, O and small molecules on Ru, Rh and Ir, derived from measurements, the mean absolute error was 0.33 eV (29% of the mean size) in rev-vdW-DF2, 0.49 (43%) in r²SCAN+rVV10, 0.33 (29%) in optB88-vdW and 0.29 (25%) in RPBE. In rev-vdW-DF2, all of them were too strong. RPBE's error is mostly that of NH₃ and two alkanes, which it binds too weakly or not at all. In rev-vdW-DF2, 7 differences between them of over 0.2 eV (0.61 on average) were 25% off, and 100% had the right sign. So rev-vdW-DF2 missed our pass mark (0.2 eV and 25%, with differences under 50% off and 85% right in sign). Trends between faces are barely tested. No measured case had a halogen, a precursor or a large ligand, or was on Mo or a compound.", "Against the 7 densest layers seen in vacuum on Ru and Rh, the mean absolute error was 0.10 of a layer (17% of the mean size) in rev-vdW-DF2, 0.14 (23%) in r²SCAN+rVV10, 0.10 (17%) in optB88-vdW and 0.08 (14%) in RPBE. Ours end where one more molecule binds by under 30 kT, partly at assumed temperatures, and Cl's and Br's were 56% and 31% too dense in rev-vdW-DF2, though slow sticking may limit the measured ones. Against 2 measured falls of binding with coverage on Ru, the mean absolute error was 0.18 eV (41% of the mean size) in rev-vdW-DF2, 0.15 (34%) in r²SCAN+rVV10, 0.18 (40%) in optB88-vdW and 0.07 (16%) in RPBE. So rev-vdW-DF2 met our pass mark (20% in the layers, and 0.2 eV and 50% in the falls). No measured case was of a large ligand, or on Mo or a compound.", "For 42 random fragments and faces, a search twice as long from another seed differed by 0.010 eV a copy on average over 216 counts (4% of their mean change with coverage), and 0.24 at worst, where no atom of the slab had moved by over 0.8 Å. Where one had, it was 0.037 eV a copy on average over 69 counts (11% of their mean change with coverage), and 0.23 at worst.", "In 54 random cases with no spin in the narrower cells, VASP's r²SCAN+rVV10 gave the changes in a copy's mean energy with coverage within 0.011 eV of this program's on average (2.4% of their mean size), and 0.05 eV at worst."], "search": "At each count the learned potential PET-MAD began 80 to 128 relaxations, of ordered and random arrangements and of changes to the lowest. Another learned potential also ranked the lowest, with short anneals. DFT relaxed up to 7 of each count, and a lower one may exist.", "reaction": "SiH4(g) → SiH3* + 0.5 H2(g)", "how_to_read": "A further copy's energy is the mean for those added since the row before. Structures have z from the clean slab's highest atom, and leave out H. Distances between copies leave out H. Only the last listed copy vibrates, with everything else still, and it needn't be a typical one.", "clean_face_in_rev-vdW-DF2": {"sides_Å": [[10.36, 0.0], [-1.12, 10.3]], "repeats_of_its_smallest_cell": 3, "work_function_eV": 5.07, "highest_atoms_Å": "Si 7.35 4.27 -2.24; Si 4.27 0.84 -2.24; Si 0.07 7.71 -2.24; Mo 5.42 5.99 -2.35; Mo 2.34 2.56 -2.35; Mo 8.50 9.43 -2.35; Mo 9.78 3.63 -1.65; Mo 6.70 0.19 -1.65; Mo 2.50 7.06 -1.65; Mo 5.26 3.06 -1.21; Mo 1.06 9.92 -1.21; Mo 8.34 6.49 -1.21; Si 0.32 1.28 -1.00; Si 6.47 8.15 -1.00; Si 3.40 4.71 -1.00; Si 7.66 2.41 -0.60; Si 3.46 9.27 -0.60; Si 0.38 5.84 -0.60; Si 1.50 3.45 0.00; Si 8.78 0.02 0.00; Si 4.57 6.89 0.00; Si 6.31 5.17 0.00; Si 3.23 1.74 0.00; Si 9.38 8.61 0.00"}, "layers": [{"copies": 1, "per_nm²": 0.9, "each_further_copy_eV": {"rev-vdW-DF2": -0.8, "r²SCAN+rVV10": -0.92, "optB88-vdW": -0.71, "RPBE": -0.27, "range": "0.65 eV, 96% of their mean size (0.21 eV without RPBE)", "signs": "agree"}, "in_rev-vdW-DF2": {"copies_by_their_bonds": {"H to 1 Mo; Si to 1 Mo and 1 Si": 1}, "bonds_to_the_slab_Å": {"H–Mo": "1.84", "Si–Mo": "2.70", "Si–Si": "2.33"}, "mean_bader_charge_e": -0.15, "work_function_eV": 4.86, "largest_move_of_a_slab_atom_Å": 0.66, "the_last_copy's_wavenumbers_cm-1": "108 122 301 328 448 576 640 902 988 1489 2121 2132", "structure_Å": "Si 4.54 2.22 1.30"}}, {"copies": 3, "per_nm²": 2.8, "each_further_copy_eV": {"rev-vdW-DF2": -0.62, "r²SCAN+rVV10": -0.71, "optB88-vdW": -0.46, "RPBE": -0.06, "range": "0.65 eV, 141% of their mean size (0.25 eV without RPBE)", "signs": "agree"}, "mean_of_all_copies_eV": {"rev-vdW-DF2": -0.68, "r²SCAN+rVV10": -0.78, "optB88-vdW": -0.54, "RPBE": -0.13}, "in_rev-vdW-DF2": {"copies_by_their_bonds": {"H to 1 Mo; Si to 1 Mo and 1 Si": 2, "H to 1 Mo; Si to 2 Mo and 2 Si": 1}, "bonds_to_the_slab_Å": {"H–Mo": "1.78 to 1.86", "Si–Mo": "2.56 to 2.78", "Si–Si": "2.30 to 2.84"}, "to_the_nearest_other_copy_Å": "4.67 to 4.88", "mean_bader_charge_e": -0.17, "work_function_eV": 4.5, "largest_move_of_a_slab_atom_Å": 0.64, "the_last_copy_is_bonded": "H to 1 Mo; Si to 1 Mo and 1 Si", "the_last_copy's_wavenumbers_cm-1": "118 147 316 391 442 612 660 883 1105 1470 2112 2138", "structure_Å": "Si 1.65 7.90 0.65; Si 7.64 5.58 1.37; Si 4.54 2.09 1.34"}}, {"copies": 4, "per_nm²": 3.7, "each_further_copy_eV": {"rev-vdW-DF2": -0.3, "r²SCAN+rVV10": -0.31, "optB88-vdW": -0.51, "RPBE": 0.07, "range": "0.58 eV, 195% of their mean size (0.21 eV without RPBE)", "signs": "differ, but only by RPBE's"}, "mean_of_all_copies_eV": {"rev-vdW-DF2": -0.58, "r²SCAN+rVV10": -0.66, "optB88-vdW": -0.53, "RPBE": -0.08}, "in_rev-vdW-DF2": {"copies_by_their_bonds": {"H to 1 Mo; Si to 1 Mo and 1 Si": 2, "Si to 1 Si": 2}, "bonds_to_the_slab_Å": {"H–Mo": "1.83 to 1.86", "Si–Mo": "2.74 to 2.77", "Si–Si": "2.30 to 2.38"}, "to_the_nearest_other_copy_Å": "3.81 to 4.60", "mean_bader_charge_e": -0.04, "work_function_eV": 4.55, "largest_move_of_a_slab_atom_Å": 0.65, "the_last_copy_is_bonded": "Si to 1 Si", "the_last_copy's_wavenumbers_cm-1": "80 113 160 271 461 500 830 883 897 2092 2107 2133", "structure_Å": "Si 7.59 5.56 1.33; Si 1.76 3.13 2.24; Si 0.37 8.93 1.33; Si 4.09 9.64 1.81"}}, {"copies": 5, "per_nm²": 4.7, "each_further_copy_eV": {"rev-vdW-DF2": -0.26, "r²SCAN+rVV10": -0.35, "optB88-vdW": -0.08, "RPBE": 0.36, "range": "0.71 eV, 270% of their mean size (0.27 eV without RPBE)", "signs": "differ, but only by RPBE's"}, "mean_of_all_copies_eV": {"rev-vdW-DF2": -0.52, "r²SCAN+rVV10": -0.6, "optB88-vdW": -0.44, "RPBE": 0.01}, "in_rev-vdW-DF2": {"copies_by_their_bonds": {"H to 1 Mo; Si to 1 Mo and 1 Si": 2, "Si to 1 Si": 2, "H to 1 Si; Si to 1 Mo and 2 Si": 1}, "bonds_to_the_slab_Å": {"H–Mo": "1.83 to 1.86", "H–Si": "1.65", "Si–Mo": "2.54 to 2.75", "Si–Si": "2.27 to 2.59"}, "to_the_nearest_other_copy_Å": "3.80 to 4.58", "mean_bader_charge_e": -0.09, "work_function_eV": 4.42, "largest_move_of_a_slab_atom_Å": 0.48, "the_last_copy_is_bonded": "Si to 1 Si", "the_last_copy's_wavenumbers_cm-1": "81 86 171 275 487 494 831 895 899 2118 2135 2138", "structure_Å": "Si 0.44 8.98 1.33; Si 1.21 2.88 2.24; Si 7.71 5.72 1.39; Si 5.24 10.24 0.92; Si 4.00 6.02 2.16"}}, {"copies": 6, "per_nm²": 5.6, "each_further_copy_eV": {"rev-vdW-DF2": -0.16, "r²SCAN+rVV10": -0.24, "optB88-vdW": -0.22, "RPBE": 0.34, "range": "0.58 eV, 242% of their mean size (0.08 eV without RPBE)", "signs": "differ, but only by RPBE's"}, "mean_of_all_copies_eV": {"rev-vdW-DF2": -0.46, "r²SCAN+rVV10": -0.54, "optB88-vdW": -0.41, "RPBE": 0.06}, "in_rev-vdW-DF2": {"copies_by_their_bonds": {"H to 1 Mo; Si to 1 Mo and 1 Si": 3, "Si to 1 Si": 3}, "bonds_to_the_slab_Å": {"H–Mo": "1.85", "Si–Mo": "2.71", "Si–Si": "2.26 to 2.36"}, "to_the_nearest_other_copy_Å": "4.03 to 4.04", "mean_bader_charge_e": 0.0, "work_function_eV": 4.22, "largest_move_of_a_slab_atom_Å": 0.24, "the_last_copy_is_bonded": "Si to 1 Si", "the_last_copy's_wavenumbers_cm-1": "86 101 183 277 464 501 826 890 901 2113 2135 2144", "structure_Å": "Si 4.64 2.26 1.39; Si 7.71 5.69 1.39; Si 0.43 9.12 1.39; Si 3.86 6.51 2.28; Si 6.95 9.94 2.28; Si 0.79 3.08 2.28"}}, {"copies": 7, "per_nm²": 6.6, "each_further_copy_eV": {"rev-vdW-DF2": 0.1, "r²SCAN+rVV10": 0.14, "optB88-vdW": 0.26, "RPBE": 0.83, "range": "0.73 eV, 220% of their mean size (0.16 eV without RPBE)", "signs": "agree"}, "mean_of_all_copies_eV": {"rev-vdW-DF2": -0.38, "r²SCAN+rVV10": -0.44, "optB88-vdW": -0.31, "RPBE": 0.17}, "in_rev-vdW-DF2": {"copies_by_their_bonds": {"Si to 1 Si": 4, "H to 1 Mo; Si to 1 Mo and 1 Si": 1, "H to 1 Mo; Si to 2 Mo and 2 Si": 1, "H to 1 Mo and 1 Si; Si to 1 Mo and 1 Si": 1}, "bonds_to_the_slab_Å": {"H–Mo": "1.78 to 1.85", "H–Si": "1.84", "Si–Mo": "2.49 to 2.73", "Si–Si": "2.27 to 2.80"}, "to_the_nearest_other_copy_Å": "3.46 to 3.82", "mean_bader_charge_e": -0.06, "work_function_eV": 4.31, "largest_move_of_a_slab_atom_Å": 0.32, "the_last_copy_is_bonded": "Si to 1 Si", "the_last_copy's_wavenumbers_cm-1": "122 136 269 318 468 480 815 893 925 2138 2152 2162", "structure_Å": "Si 3.80 7.19 2.35; Si 7.27 9.75 2.27; Si 1.61 3.08 2.27; Si 0.37 9.24 1.39; Si 5.70 1.29 0.65; Si 9.51 5.79 1.19; Si 6.24 4.75 2.45"}}, {"copies": 8, "per_nm²": 7.5, "mean_of_all_copies_eV": {"rev-vdW-DF2": -0.31, "r²SCAN+rVV10": -0.35, "optB88-vdW": -0.26, "RPBE": 0.28}, "in_rev-vdW-DF2": {"copies_by_their_bonds": {"Si to 1 Si": 6, "H to 1 Mo; Si to 2 Mo and 2 Si": 1, "Si to 1 Mo and 2 Si": 1}, "bonds_to_the_slab_Å": {"H–Mo": "1.83", "Si–Mo": "2.49 to 2.62", "Si–Si": "2.38 to 2.89"}, "to_the_nearest_other_copy_Å": "3.28 to 3.59", "mean_bader_charge_e": 0.01, "work_function_eV": 4.7, "largest_move_of_a_slab_atom_Å": 0.87, "the_last_copy_is_bonded": "Si to 1 Si", "the_last_copy's_wavenumbers_cm-1": "121 185 262 416 482 496 832 903 943 2139 2155 2161", "structure_Å": "Si 1.37 6.31 1.76; Si 6.00 5.52 2.53; Si 8.76 0.90 2.30; Si 8.79 4.53 0.49; Si 3.90 9.12 1.98; Si 1.71 2.85 2.30; Si 5.40 2.24 1.33; Si 9.09 8.27 2.38"}}, {"copies": 9, "per_nm²": 8.4, "mean_of_all_copies_eV": {"rev-vdW-DF2": -0.26, "r²SCAN+rVV10": -0.31, "optB88-vdW": -0.21, "RPBE": 0.35}, "in_rev-vdW-DF2": {"copies_by_their_bonds": {"Si to 1 Si": 6, "H to 1 Mo; Si to 2 Mo and 2 Si": 1, "Si to 1 Mo and 2 Si": 1, "H to 1 Mo; Si to 1 Mo and 1 Si": 1}, "bonds_to_the_slab_Å": {"H–Mo": "1.83 to 1.85", "Si–Mo": "2.44 to 2.64", "Si–Si": "2.31 to 2.80"}, "to_the_nearest_other_copy_Å": "3.30 to 3.70", "mean_bader_charge_e": -0.02, "work_function_eV": 4.63, "largest_move_of_a_slab_atom_Å": 1.22, "the_last_copy_is_bonded": "H to 1 Mo; Si to 1 Mo and 1 Si", "the_last_copy's_wavenumbers_cm-1": "175 217 335 440 545 629 712 886 1194 1435 2182 2195", "structure_Å": "Si 1.36 6.51 1.63; Si 5.98 5.35 2.58; Si 8.73 0.97 2.38; Si 8.81 4.44 0.46; Si 4.16 8.95 1.98; Si 1.44 3.37 2.62; Si 5.26 2.30 1.34; Si 8.70 7.94 2.89; Si 2.00 0.23 1.18"}}], "denser_layers": "With 10 copies DFT's relaxations left no such layer: a copy broke up (4 starts). So the last row is where the search ended, and a real layer may saturate before or after it.", "lower_structures": ["In rev-vdW-DF2, with 5 in the cell, a start in which a copy broke up ended 0.13 eV a cell lower, so that layer is at best metastable.", "In rev-vdW-DF2, with 6 in the cell, a start in which a copy broke up ended 0.63 eV a cell lower, so that layer is at best metastable.", "In rev-vdW-DF2, with 7 in the cell, a start in which a copy broke up ended 0.14 eV a cell lower, so that layer is at best metastable.", "In rev-vdW-DF2, with 8 in the cell, a start in which a copy broke up ended 0.67 eV a cell lower, so that layer is at best metastable.", "In rev-vdW-DF2, with 9 in the cell, a start in which a copy broke up ended 0.11 eV a cell lower, so that layer is at best metastable."], "whether_the_methods_agree_on_further_copies": {"margin_eV": 0.05, "on_each_member's_sign": {"agree": 3, "disagree": 3}, "on_each_pair's_order": {"agree": 12, "disagree": 1, "too_close_to_tell": 2}}, "doubts": ["Some of these results are doubtful; see the notes after them."], "notes_on_the_results": {"doubts": ["The layer of 2 has no energy. In DFT a copy broke up.", "With 8, 9 in the cell, atoms of the slab move by up to 1.2 Å, which the listed structures don't show. So those energies include a lifting of atoms or a rebuilding of the face, which wasn't searched for itself. They can lie several eV a cell above the lowest, so no further copy's energy is listed between such a row and the next."]}, "run_times": ["a search for a fragment's layers with the learned potential PET-MAD (108 atoms): 4,810 s on 16 vCPUs (Intel Xeon).", "anneals by molecular dynamics, and relaxations with a learned potential, and not DFT, 10 runs (64 to 100 atoms): 79 to 156 s each on one shared H100.", "relaxations with a learned potential, and not DFT, 10 runs (64 to 100 atoms): 1 to 3 s each on one shared H100.", "rev-vdW-DF2 relaxation of a slab in our DFT code, 48 runs (60 to 100 atoms): 35 to 535 s each on 16 vCPUs (AMD EPYC, Intel Xeon).", "rev-vdW-DF2 single point on a slab in our DFT code, with a search for lower electronic states, 10 runs (60 to 96 atoms): 21 to 357 s each on 16 vCPUs (AMD EPYC, Intel Xeon).", "r²SCAN+rVV10 single point on a slab in our DFT code, with a search for lower electronic states, 9 runs (60 to 96 atoms): 65 to 250 s each on 16 vCPUs (AMD EPYC, Intel Xeon).", "optB88-vdW single point on a slab in our DFT code, with a search for lower electronic states, 9 runs (60 to 96 atoms): 18 to 74 s each on 16 vCPUs (AMD EPYC, Intel Xeon).", "RPBE single point on a slab in our DFT code, with a search for lower electronic states, 9 runs (60 to 96 atoms): 13 to 71 s each on 16 vCPUs (AMD EPYC, Intel Xeon).", "rev-vdW-DF2 force constants of an adsorbate by finite differences in our DFT code, 8 runs (64 to 96 atoms): 194 to 670 s each on 16 vCPUs (AMD EPYC, Intel Xeon)."]}